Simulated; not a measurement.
{"formula": "PdSeO3", "space_group": "Pnma", "property": "effective masses", "method": {"name": "r²SCAN without spin–orbit coupling or phonons, as the bare bands' conductivity masses, averaged over each edge's carriers at 300 K", "program": "The DFT code and BoltzTraP2 26.3.1", "known_error": "We have no test on the edges of a gap that may lie between d levels, whose masses depend strongly on the functional."}, "notes": ["A carrier's mass is the harmonic mean over directions.", "The distance to the next band is the least at one k-point, among the states within 0.1 eV of the edge.", "Coordinates of k are in the reciprocal axes of the conventional cell.", "The remaining notes are on the crystal's structure and ground state.", "In our tests on compounds of Rh, Ir, Pd, Pt or Au with oxygen or a halogen, the gap in r²SCAN was typically 30 to 50% narrower than HSE06's, which may itself be too wide."], "caution": "Some of these results are doubtful; see the notes after them.", "values": {"electron_mass_mₑ": 1.2, "electron_masses_by_direction_mₑ": {"along a": 0.55, "along c": 3.0, "along b": 3.2}, "electron_density_of_states_mass_mₑ": 1.8, "effective_density_of_conduction_states_at_300_K_per_cm3": 6e+19, "conduction_bottom_at": "Γ", "distance_to_the_next_conduction_band_eV": 0.12, "hole_mass_mₑ": 2.2, "hole_masses_by_direction_mₑ": {"along a": 1.6, "along c": 2.1, "along b": 3.8}, "hole_density_of_states_mass_mₑ": 3.9, "effective_density_of_valence_states_at_300_K_per_cm3": 1.9e+20, "valence_top_at": "zone-boundary point k = (0.5, 0, 0.5)", "distance_to_the_next_valence_band_eV": 0.0}, "structure": {"cell": {"a": 6.716, "b": 7.009, "c": 5.904}, "sites": [["Pd", "4a", 0, 0, 0], ["Se", "4c", 0.0665, 0.25, 0.4632], ["O", "4c", 0.0756, 0.25, 0.154], ["O", "8d", 0.2081, 0.0571, 0.5177]], "relaxed_in": "r²SCAN", "starting_structure": "a calculated one from the Alexandria database"}, "ground_state": {"method": "r²SCAN", "program": "dft", "energy_above_hull_meV_per_atom": 20, "magnetic_order": "none"}, "notes_on_the_results": {"notes": ["Two bands meet at the valence top, to within 5 meV.", "The gap of these bands, 1.37 eV, is well under HSE06's with spin–orbit coupling, 2.80, so their edges may be other states than the real ones, or have other shapes.", "The remaining notes are on the crystal's structure and ground state.", "The crystal lies 20 meV per atom above another structure of this formula, a measured one (COD 4333283) in space group P2_1/m."]}, "run_times": {"this_property": ["r²SCAN single point with band energies, 5 runs (20 atoms, 36 k-points): from 6 s (bands at 42 k-points) to 21 s (bands at 320 k-points) on 16 vCPUs (AMD EPYC), summing to 72 s.", "BoltzTraP2, band interpolation and Boltzmann transport (20 atoms, 10 bands, 500 irreducible k-points): 6 s on 4 vCPUs (AMD EPYC).", "Together these used 20 vCPU-minutes."]}}